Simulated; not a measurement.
{"series": "on hydroxylated monoclinic HfO₂(-111), with 2.3 terminal OH and 2.3 bridging OH per nm²: first a precursor of Al binds at O–H and loses Me as CH₄; and in this step H₂O replaces the grafted group's Me with OH, releasing CH₄", "what_changes": "the rest of the precursor", "about": "These values are gathered from the members' own records, and the series may have further members that aren't given here. A pair of members is compared in the methods that have both. The methods disagree on it if two put it in opposite orders, each by more than any stated margin, and it's otherwise too close to tell if one is within that margin. Signs are counted likewise. A percentage is null where the mean size is within the margin. Agreement between methods doesn't show that they're right.", "quantities": [{"quantity": "the barrier from the lowest earlier minimum on the surface to the saddle, in eV", "methods_and_checks": ["Plane-wave PAW DFT on slabs in the DFT code, with no zero-point terms. A learned potential proposed the structures, r²SCAN+rVV10 converged them, and any other method is a single point on those. This sort of step missed our check against measurements. Against 4 measured apparent activation energies, of silanes with silica's OH and of water with Al–CH₃, with zero-point terms added, r²SCAN+rVV10 was off by 0.27 eV on average (31% of their mean size), and too low in 2. On the same structures the error was 0.26 eV (30%) in HSE06-D3(BJ), 0.28 eV (33%) in rev-vdW-DF2, 0.48 eV (56%) in RPBE. Of 5 differences over 0.3 eV between those cases, r²SCAN+rVV10 had the right sign in 3, and was off by 0.45 eV (55%) on average. One reference was measured in supercritical CO₂, and one is our slope through two measured rates. No barrier of a metal precursor, or on a nitride, was checked. As a rough test of energies, one molecule's ligand exchanges in r²SCAN+rVV10 released this share of a whole cycle's measured heat, which includes the film's condensation: 72% for Al₂O₃. RPBE has no dispersion term, so can put a state that dispersion binds, as it does a large adsorbed molecule, far too high. The methods' agreement is therefore also counted without it."], "members": [{"member": "AlMe₂(OiPr) monomer", "note": "Its own record lists a doubt. It counts from the gas bound at another site.", "r²SCAN+rVV10": 1.76, "HSE06-D3(BJ)": 1.81, "rev-vdW-DF2": 1.74, "RPBE": 1.87, "ωB97M-V": 1.95}, {"member": "AlMe₂Cl monomer", "note": "Its own record lists a doubt. It counts from the gas bound at another site.", "r²SCAN+rVV10": 1.79, "HSE06-D3(BJ)": 1.82, "rev-vdW-DF2": 1.71, "RPBE": 1.56, "ωB97M-V": 1.97}], "agreement": {"margin": 0.03, "all methods but RPBE": {"on_each_member's_sign": {"agree": 2, "disagree": 0}, "on_each_pair's_order": {"agree": 0, "disagree": 0, "too_close_to_tell": 1}}, "all methods": {"on_each_member's_sign": {"agree": 2, "disagree": 0}, "on_each_pair's_order": {"agree": 0, "disagree": 0, "too_close_to_tell": 1}}, "HSE06-D3(BJ) against r²SCAN+rVV10": {"on_each_member's_sign": {"agree": 2, "disagree": 0}, "on_each_pair's_order": {"agree": 0, "disagree": 0, "too_close_to_tell": 1}, "mean_difference": 0.04, "mean_absolute_difference_as_percent_of_the_mean_size": 2.3, "mean_absolute_difference_in_changes_between_members_as_percent_of_their_mean_size": 66.7}, "rev-vdW-DF2 against r²SCAN+rVV10": {"on_each_member's_sign": {"agree": 2, "disagree": 0}, "on_each_pair's_order": {"agree": 0, "disagree": 0, "too_close_to_tell": 1}, "mean_difference": -0.05, "mean_absolute_difference_as_percent_of_the_mean_size": 2.8, "mean_absolute_difference_in_changes_between_members_as_percent_of_their_mean_size": 200.0}, "ωB97M-V against r²SCAN+rVV10": {"on_each_member's_sign": {"agree": 2, "disagree": 0}, "on_each_pair's_order": {"agree": 0, "disagree": 0, "too_close_to_tell": 1}, "mean_difference": 0.185, "mean_absolute_difference_as_percent_of_the_mean_size": 10.4, "mean_absolute_difference_in_changes_between_members_as_percent_of_their_mean_size": 33.3}, "RPBE against r²SCAN+rVV10": {"on_each_member's_sign": {"agree": 2, "disagree": 0}, "on_each_pair's_order": {"agree": 0, "disagree": 0, "too_close_to_tell": 1}, "mean_difference": -0.06, "mean_absolute_difference_as_percent_of_the_mean_size": 9.6, "mean_absolute_difference_in_changes_between_members_as_percent_of_their_mean_size": 1133.3}}}, {"quantity": "the largest rise on the whole way from the reactants to the products, any desorption included, in eV", "methods_and_checks": ["Plane-wave PAW DFT on slabs in the DFT code, with no zero-point terms. A learned potential proposed the structures, r²SCAN+rVV10 converged them, and any other method is a single point on those. This sort of step missed our check against measurements. Against 4 measured apparent activation energies, of silanes with silica's OH and of water with Al–CH₃, with zero-point terms added, r²SCAN+rVV10 was off by 0.27 eV on average (31% of their mean size), and too low in 2. On the same structures the error was 0.26 eV (30%) in HSE06-D3(BJ), 0.28 eV (33%) in rev-vdW-DF2, 0.48 eV (56%) in RPBE. Of 5 differences over 0.3 eV between those cases, r²SCAN+rVV10 had the right sign in 3, and was off by 0.45 eV (55%) on average. One reference was measured in supercritical CO₂, and one is our slope through two measured rates. No barrier of a metal precursor, or on a nitride, was checked. As a rough test of energies, one molecule's ligand exchanges in r²SCAN+rVV10 released this share of a whole cycle's measured heat, which includes the film's condensation: 72% for Al₂O₃. RPBE has no dispersion term, so can put a state that dispersion binds, as it does a large adsorbed molecule, far too high. The methods' agreement is therefore also counted without it."], "members": [{"member": "AlMe₂(OiPr) monomer", "note": "Its own record lists a doubt. It counts from the gas bound at another site.", "r²SCAN+rVV10": 1.76, "HSE06-D3(BJ)": 1.81, "rev-vdW-DF2": 1.74, "RPBE": 1.87, "ωB97M-V": 1.95}, {"member": "AlMe₂Cl monomer", "note": "Its own record lists a doubt. It counts from the gas bound at another site.", "r²SCAN+rVV10": 1.79, "HSE06-D3(BJ)": 1.82, "rev-vdW-DF2": 1.71, "RPBE": 1.56, "ωB97M-V": 1.97}], "agreement": {"margin": 0.03, "all methods but RPBE": {"on_each_member's_sign": {"agree": 2, "disagree": 0}, "on_each_pair's_order": {"agree": 0, "disagree": 0, "too_close_to_tell": 1}}, "all methods": {"on_each_member's_sign": {"agree": 2, "disagree": 0}, "on_each_pair's_order": {"agree": 0, "disagree": 0, "too_close_to_tell": 1}}, "HSE06-D3(BJ) against r²SCAN+rVV10": {"on_each_member's_sign": {"agree": 2, "disagree": 0}, "on_each_pair's_order": {"agree": 0, "disagree": 0, "too_close_to_tell": 1}, "mean_difference": 0.04, "mean_absolute_difference_as_percent_of_the_mean_size": 2.3, "mean_absolute_difference_in_changes_between_members_as_percent_of_their_mean_size": 66.7}, "rev-vdW-DF2 against r²SCAN+rVV10": {"on_each_member's_sign": {"agree": 2, "disagree": 0}, "on_each_pair's_order": {"agree": 0, "disagree": 0, "too_close_to_tell": 1}, "mean_difference": -0.05, "mean_absolute_difference_as_percent_of_the_mean_size": 2.8, "mean_absolute_difference_in_changes_between_members_as_percent_of_their_mean_size": 200.0}, "ωB97M-V against r²SCAN+rVV10": {"on_each_member's_sign": {"agree": 2, "disagree": 0}, "on_each_pair's_order": {"agree": 0, "disagree": 0, "too_close_to_tell": 1}, "mean_difference": 0.185, "mean_absolute_difference_as_percent_of_the_mean_size": 10.4, "mean_absolute_difference_in_changes_between_members_as_percent_of_their_mean_size": 33.3}, "RPBE against r²SCAN+rVV10": {"on_each_member's_sign": {"agree": 2, "disagree": 0}, "on_each_pair's_order": {"agree": 0, "disagree": 0, "too_close_to_tell": 1}, "mean_difference": -0.06, "mean_absolute_difference_as_percent_of_the_mean_size": 9.6, "mean_absolute_difference_in_changes_between_members_as_percent_of_their_mean_size": 1133.3}}}, {"quantity": "the saddle's energy from the gas, in eV", "methods_and_checks": ["Plane-wave PAW DFT on slabs in the DFT code, with no zero-point terms. A learned potential proposed the structures, r²SCAN+rVV10 converged them, and any other method is a single point on those. This sort of step missed our check against measurements. Against 4 measured apparent activation energies, of silanes with silica's OH and of water with Al–CH₃, with zero-point terms added, r²SCAN+rVV10 was off by 0.27 eV on average (31% of their mean size), and too low in 2. On the same structures the error was 0.26 eV (30%) in HSE06-D3(BJ), 0.28 eV (33%) in rev-vdW-DF2, 0.48 eV (56%) in RPBE. Of 5 differences over 0.3 eV between those cases, r²SCAN+rVV10 had the right sign in 3, and was off by 0.45 eV (55%) on average. One reference was measured in supercritical CO₂, and one is our slope through two measured rates. No barrier of a metal precursor, or on a nitride, was checked. As a rough test of energies, one molecule's ligand exchanges in r²SCAN+rVV10 released this share of a whole cycle's measured heat, which includes the film's condensation: 72% for Al₂O₃. RPBE has no dispersion term, so can put a state that dispersion binds, as it does a large adsorbed molecule, far too high. The methods' agreement is therefore also counted without it."], "members": [{"member": "AlMe₂(OiPr) monomer", "note": "Its own record lists a doubt.", "r²SCAN+rVV10": 0.34, "HSE06-D3(BJ)": 0.49, "rev-vdW-DF2": 0.49, "RPBE": 1.18, "ωB97M-V": 0.56}, {"member": "AlMe₂Cl monomer", "note": "Its own record lists a doubt.", "r²SCAN+rVV10": 0.34, "HSE06-D3(BJ)": 0.46, "rev-vdW-DF2": 0.44, "RPBE": 0.84, "ωB97M-V": 0.54}], "agreement": {"margin": 0.03, "all methods but RPBE": {"on_each_member's_sign": {"agree": 2, "disagree": 0}, "on_each_pair's_order": {"agree": 0, "disagree": 0, "too_close_to_tell": 1}}, "all methods": {"on_each_member's_sign": {"agree": 2, "disagree": 0}, "on_each_pair's_order": {"agree": 0, "disagree": 0, "too_close_to_tell": 1}}, "HSE06-D3(BJ) against r²SCAN+rVV10": {"on_each_member's_sign": {"agree": 2, "disagree": 0}, "on_each_pair's_order": {"agree": 0, "disagree": 0, "too_close_to_tell": 1}, "mean_difference": 0.135, "mean_absolute_difference_as_percent_of_the_mean_size": 39.7, "mean_absolute_difference_in_changes_between_members_as_percent_of_their_mean_size": null}, "rev-vdW-DF2 against r²SCAN+rVV10": {"on_each_member's_sign": {"agree": 2, "disagree": 0}, "on_each_pair's_order": {"agree": 0, "disagree": 0, "too_close_to_tell": 1}, "mean_difference": 0.125, "mean_absolute_difference_as_percent_of_the_mean_size": 36.8, "mean_absolute_difference_in_changes_between_members_as_percent_of_their_mean_size": null}, "ωB97M-V against r²SCAN+rVV10": {"on_each_member's_sign": {"agree": 2, "disagree": 0}, "on_each_pair's_order": {"agree": 0, "disagree": 0, "too_close_to_tell": 1}, "mean_difference": 0.21, "mean_absolute_difference_as_percent_of_the_mean_size": 61.8, "mean_absolute_difference_in_changes_between_members_as_percent_of_their_mean_size": null}, "RPBE against r²SCAN+rVV10": {"on_each_member's_sign": {"agree": 2, "disagree": 0}, "on_each_pair's_order": {"agree": 0, "disagree": 0, "too_close_to_tell": 1}, "mean_difference": 0.67, "mean_absolute_difference_as_percent_of_the_mean_size": 197.1, "mean_absolute_difference_in_changes_between_members_as_percent_of_their_mean_size": null}}}, {"quantity": "the adsorption energy, in eV", "methods_and_checks": ["Plane-wave PAW DFT on slabs in the DFT code, with no zero-point terms. A learned potential proposed the structures, r²SCAN+rVV10 converged them, and any other method is a single point on those. This sort of step missed our check against measurements. Against 4 measured apparent activation energies, of silanes with silica's OH and of water with Al–CH₃, with zero-point terms added, r²SCAN+rVV10 was off by 0.27 eV on average (31% of their mean size), and too low in 2. On the same structures the error was 0.26 eV (30%) in HSE06-D3(BJ), 0.28 eV (33%) in rev-vdW-DF2, 0.48 eV (56%) in RPBE. Of 5 differences over 0.3 eV between those cases, r²SCAN+rVV10 had the right sign in 3, and was off by 0.45 eV (55%) on average. One reference was measured in supercritical CO₂, and one is our slope through two measured rates. No barrier of a metal precursor, or on a nitride, was checked. As a rough test of energies, one molecule's ligand exchanges in r²SCAN+rVV10 released this share of a whole cycle's measured heat, which includes the film's condensation: 72% for Al₂O₃. RPBE has no dispersion term, so can put a state that dispersion binds, as it does a large adsorbed molecule, far too high. The methods' agreement is therefore also counted without it."], "members": [{"member": "AlMe₂(OiPr) monomer", "note": "Its own record lists a doubt.", "r²SCAN+rVV10": -1.41, "HSE06-D3(BJ)": -1.32, "rev-vdW-DF2": -1.24, "RPBE": -0.69, "ωB97M-V": -1.4}, {"member": "AlMe₂Cl monomer", "note": "Its own record lists a doubt.", "r²SCAN+rVV10": -1.45, "HSE06-D3(BJ)": -1.36, "rev-vdW-DF2": -1.28, "RPBE": -0.72, "ωB97M-V": -1.43}], "agreement": {"margin": 0.03, "all methods but RPBE": {"on_each_member's_sign": {"agree": 2, "disagree": 0}, "on_each_pair's_order": {"agree": 0, "disagree": 0, "too_close_to_tell": 1}}, "all methods": {"on_each_member's_sign": {"agree": 2, "disagree": 0}, "on_each_pair's_order": {"agree": 0, "disagree": 0, "too_close_to_tell": 1}}, "HSE06-D3(BJ) against r²SCAN+rVV10": {"on_each_member's_sign": {"agree": 2, "disagree": 0}, "on_each_pair's_order": {"agree": 1, "disagree": 0}, "mean_difference": 0.09, "mean_absolute_difference_as_percent_of_the_mean_size": 6.3, "mean_absolute_difference_in_changes_between_members_as_percent_of_their_mean_size": 0.0}, "rev-vdW-DF2 against r²SCAN+rVV10": {"on_each_member's_sign": {"agree": 2, "disagree": 0}, "on_each_pair's_order": {"agree": 1, "disagree": 0}, "mean_difference": 0.17, "mean_absolute_difference_as_percent_of_the_mean_size": 11.9, "mean_absolute_difference_in_changes_between_members_as_percent_of_their_mean_size": 0.0}, "ωB97M-V against r²SCAN+rVV10": {"on_each_member's_sign": {"agree": 2, "disagree": 0}, "on_each_pair's_order": {"agree": 0, "disagree": 0, "too_close_to_tell": 1}, "mean_difference": 0.015, "mean_absolute_difference_as_percent_of_the_mean_size": 1.0, "mean_absolute_difference_in_changes_between_members_as_percent_of_their_mean_size": 25.0}, "RPBE against r²SCAN+rVV10": {"on_each_member's_sign": {"agree": 2, "disagree": 0}, "on_each_pair's_order": {"agree": 0, "disagree": 0, "too_close_to_tell": 1}, "mean_difference": 0.725, "mean_absolute_difference_as_percent_of_the_mean_size": 50.7, "mean_absolute_difference_in_changes_between_members_as_percent_of_their_mean_size": 25.0}}}, {"quantity": "the reaction energy, in eV", "methods_and_checks": ["Plane-wave PAW DFT on slabs in the DFT code, with no zero-point terms. A learned potential proposed the structures, r²SCAN+rVV10 converged them, and any other method is a single point on those. This sort of step missed our check against measurements. Against 4 measured apparent activation energies, of silanes with silica's OH and of water with Al–CH₃, with zero-point terms added, r²SCAN+rVV10 was off by 0.27 eV on average (31% of their mean size), and too low in 2. On the same structures the error was 0.26 eV (30%) in HSE06-D3(BJ), 0.28 eV (33%) in rev-vdW-DF2, 0.48 eV (56%) in RPBE. Of 5 differences over 0.3 eV between those cases, r²SCAN+rVV10 had the right sign in 3, and was off by 0.45 eV (55%) on average. One reference was measured in supercritical CO₂, and one is our slope through two measured rates. No barrier of a metal precursor, or on a nitride, was checked. As a rough test of energies, one molecule's ligand exchanges in r²SCAN+rVV10 released this share of a whole cycle's measured heat, which includes the film's condensation: 72% for Al₂O₃. RPBE has no dispersion term, so can put a state that dispersion binds, as it does a large adsorbed molecule, far too high. The methods' agreement is therefore also counted without it."], "members": [{"member": "AlMe₂(OiPr) monomer", "note": "Its own record lists a doubt.", "r²SCAN+rVV10": -1.45, "HSE06-D3(BJ)": -1.33, "rev-vdW-DF2": -1.34, "RPBE": -1.19, "ωB97M-V": -1.4}, {"member": "AlMe₂Cl monomer", "note": "Its own record lists a doubt.", "r²SCAN+rVV10": -1.89, "HSE06-D3(BJ)": -1.72, "rev-vdW-DF2": -1.76, "RPBE": -1.72, "ωB97M-V": -1.82}], "agreement": {"margin": 0.03, "all methods but RPBE": {"on_each_member's_sign": {"agree": 2, "disagree": 0}, "on_each_pair's_order": {"agree": 1, "disagree": 0}}, "all methods": {"on_each_member's_sign": {"agree": 2, "disagree": 0}, "on_each_pair's_order": {"agree": 1, "disagree": 0}}, "HSE06-D3(BJ) against r²SCAN+rVV10": {"on_each_member's_sign": {"agree": 2, "disagree": 0}, "on_each_pair's_order": {"agree": 1, "disagree": 0}, "mean_difference": 0.145, "mean_absolute_difference_as_percent_of_the_mean_size": 8.7, "mean_absolute_difference_in_changes_between_members_as_percent_of_their_mean_size": 11.4}, "rev-vdW-DF2 against r²SCAN+rVV10": {"on_each_member's_sign": {"agree": 2, "disagree": 0}, "on_each_pair's_order": {"agree": 1, "disagree": 0}, "mean_difference": 0.12, "mean_absolute_difference_as_percent_of_the_mean_size": 7.2, "mean_absolute_difference_in_changes_between_members_as_percent_of_their_mean_size": 4.5}, "ωB97M-V against r²SCAN+rVV10": {"on_each_member's_sign": {"agree": 2, "disagree": 0}, "on_each_pair's_order": {"agree": 1, "disagree": 0}, "mean_difference": 0.06, "mean_absolute_difference_as_percent_of_the_mean_size": 3.6, "mean_absolute_difference_in_changes_between_members_as_percent_of_their_mean_size": 4.5}, "RPBE against r²SCAN+rVV10": {"on_each_member's_sign": {"agree": 2, "disagree": 0}, "on_each_pair's_order": {"agree": 1, "disagree": 0}, "mean_difference": 0.215, "mean_absolute_difference_as_percent_of_the_mean_size": 12.9, "mean_absolute_difference_in_changes_between_members_as_percent_of_their_mean_size": 20.5}}}]}